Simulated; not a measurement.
{"material": "amorphous Ta₀.₇La₀.₃O₁.₆N₀.₄ on 4H-SiC", "family": "amorphous insulators on GaN and silicon carbide", "design": {"channel": "4H-SiC", "host": "Ta", "guest": "La", "share": 0.3, "nitrogen": 0.2}, "what": "one periodic stack of amorphous Ta₀.₇La₀.₃O₁.₆N₀.₄ and 4H-SiC(0001), with two interfaces", "formula": "La9Ta21C120H24N14O57Si120", "method": "Quenched from the melt with the learned potential PET-MAD, and partly relaxed in r²SCAN with the channel's inner planes held. The barriers use this stack's line-up, HSE06 edges for the channel, and dielectric-dependent PBE0 edges for the vibrating glass. The channel is two mirrored halves, whose backs are capped with hydrogen and face each other across a gap.", "check_against_measurements": {"summary": "Barriers for holes were compared with 18 photoemission values from three groups, mostly of simple oxides on GaN. A change of insulator within one group's values was 0.63 eV off, against 1.03 eV for predicting no change, but among the metal oxides alone it was hardly better than predicting no change. Barriers for electrons failed the same check (1.6 eV off, no better than no change), and oxynitrides, the interface's own dipole and the other properties are unchecked.", "properties": {"barrier for holes": {"bar": "missed, with an error in a change of 0.63 eV, where 0.5 was allowed and predicting no change gives 1.03", "least_change_taken_as_resolved": "0.65 eV"}}, "failed": {"barrier for electrons": "an error in a change of 1.63 eV, against a bar of 0.50 and 1.60 for predicting no change"}}, "known_limit": "Against 12 measured cases on GaN and SiC, ten of this method's conduction edges were within about 0.8 eV, as often high as low. MgO's was about 3 eV too low, and that of an oxide of Al and Ti 1.5 eV too high. So a change in the barrier for electrons between insulators was no better than predicting none.", "caveats": ["By our own rule, a cell is partly crystallised if its cations' strongest Bragg peak is over half a perfect crystal's. Glassy ones have 0.15 to 0.4 of it, and some lie between.", "The hybrid's gaps of these glasses can miss those of real films by about 2 eV either way. Silica's is 9.9 eV against a measured 8.9 (Afanas'ev and Stesmans, 2000), and MgO's barriers on GaN are 2.3 eV for holes and 0.1 for electrons, against a measured 1.2 and 2.8 (Supardan and colleagues, 2019)."], "quench_ps": 13.8, "partly_crystallised": false, "strongest_bragg_peak_of_the_cations": 0.255, "barriers_ev": {"electrons": -0.067, "holes": 1.178}, "r2scan_gap_at_one_k_point_ev": 1.767, "largest_force_left_ev_angstrom": 0.068, "structure_from_learned_potential": {"lattice_angstrom": [[9.228, 5.328, 0.0], [-9.228, 5.328, 0.0], [0.0, 0.0, 44.446]], "sites_fractional": [["Si", 0.0017, 0.5015, 0.6174], ["Si", 0.164, 0.8348, 0.6159], ["Si", 0.9951, 0.0016, 0.6178], ["Si", 0.163, 0.334, 0.6154], ["Si", 0.3307, 0.6703, 0.6176], ["Si", 0.3294, 0.1678, 0.6164], ["Si", 0.4977, 0.4953, 0.6181], ["Si", 0.665, 0.8328, 0.6148], ["Si", 0.4974, 0.9963, 0.6162], ["Si", 0.664, 0.3312, 0.6156], ["Si", 0.8273, 0.6604, 0.6197], ["Si", 0.8289, 0.1655, 0.6148], ["C", 0.1657, 0.6688, 0.6022], ["C", 0.3324, 0.0009, 0.6028], ["C", 0.1625, 0.1659, 0.6021], ["C", 0.3333, 0.5026, 0.6037], ["C", 0.4973, 0.8316, 0.602], ["C", 0.4976, 0.332, 0.6019], ["C", 0.664, 0.6634, 0.6036], ["C", 0.8311, 0.9997, 0.6014], ["C", 0.6618, 0.1637, 0.6021], ["C", 0.833, 0.4996, 0.6033], ["C", 0.9941, 0.8317, 0.6045], ["C", 0.9966, 0.3335, 0.6017], ["Si", 0.1665, 0.6669, 0.56], ["Si", 0.3334, 0.0004, 0.56], ["Si", 0.1656, 0.1662, 0.5599], ["Si", 0.3338, 0.5009, 0.5605], ["Si", 0.4991, 0.8327, 0.5597], ["Si", 0.4994, 0.3333, 0.5598], ["Si", 0.6662, 0.6654, 0.5605], ["Si", 0.8335, 0.0001, 0.5595], ["Si", 0.6655, 0.166, 0.5597], ["Si", 0.8337, 0.5006, 0.5605], ["Si", 0.9983, 0.8326, 0.5608], ["Si", 0.9994, 0.3336, 0.5597], ["C", 0.1667, 0.5, 0.5459], ["C", 0.3333, 0.8333, 0.5459], ["C", 0.1667, 1.0, 0.5459], ["C", 0.3333, 0.3333, 0.5459], ["C", 0.5, 0.6667, 0.5459], ["C", 0.5, 0.1667, 0.5459], ["C", 0.6667, 0.5, 0.5459], ["C", 0.8333, 0.8333, 0.5459], ["C", 0.6667, 1.0, 0.5459], ["C", 0.8333, 0.3333, 0.5459], ["C", 0.0, 0.6667, 0.5459], ["C", 0.0, 0.1667, 0.5459], ["Si", 0.1667, 0.5, 0.5033], ["Si", 0.3333, 0.8333, 0.5033], ["Si", 0.1667, 1.0, 0.5033], ["Si", 0.3333, 0.3333, 0.5033], ["Si", 0.5, 0.6667, 0.5033], ["Si", 0.5, 0.1667, 0.5033], ["Si", 0.6667, 0.5, 0.5033], ["Si", 0.8333, 0.8333, 0.5033], ["Si", 0.6667, 1.0, 0.5033], ["Si", 0.8333, 0.3333, 0.5033], ["Si", 0.0, 0.6667, 0.5033], ["Si", 0.0, 0.1667, 0.5033], ["C", 0.1667, 0.6667, 0.4891], ["C", 0.3333, 0.0, 0.4891], ["C", 0.1667, 0.1667, 0.4891], ["C", 0.3333, 0.5, 0.4891], ["C", 0.5, 0.8333, 0.4891], ["C", 0.5, 0.3333, 0.4891], ["C", 0.6667, 0.6667, 0.4891], ["C", 0.8333, 0.0, 0.4891], ["C", 0.6667, 0.1667, 0.4891], ["C", 0.8333, 0.5, 0.4891], ["C", 0.0, 0.8333, 0.4891], ["C", 0.0, 0.3333, 0.4891], ["Si", 0.1667, 0.6667, 0.4466], ["Si", 0.3333, 0.0, 0.4466], ["Si", 0.1667, 0.1667, 0.4466], ["Si", 0.3333, 0.5, 0.4466], ["Si", 0.5, 0.8333, 0.4466], ["Si", 0.5, 0.3333, 0.4466], ["Si", 0.6667, 0.6667, 0.4466], ["Si", 0.8333, 0.0, 0.4466], ["Si", 0.6667, 0.1667, 0.4466], ["Si", 0.8333, 0.5, 0.4466], ["Si", 0.0, 0.8333, 0.4466], ["Si", 0.0, 0.3333, 0.4466], ["C", 1.0, 0.5, 0.4326], ["C", 0.1667, 0.8333, 0.4326], ["C", 0.0, 0.0, 0.4326], ["C", 0.1667, 0.3333, 0.4326], ["C", 0.3333, 0.6667, 0.4326], ["C", 0.3333, 0.1667, 0.4326], ["C", 0.5, 0.5, 0.4326], ["C", 0.6667, 0.8333, 0.4326], ["C", 0.5, 1.0, 0.4326], ["C", 0.6667, 0.3333, 0.4326], ["C", 0.8333, 0.6667, 0.4326], ["C", 0.8333, 0.1667, 0.4326], ["Si", 1.0, 0.5, 0.39], ["Si", 0.1667, 0.8333, 0.39], ["Si", 0.0, 0.0, 0.39], ["Si", 0.1667, 0.3333, 0.39], ["Si", 0.3333, 0.6667, 0.39], ["Si", 0.3333, 0.1667, 0.39], ["Si", 0.5, 0.5, 0.39], ["Si", 0.6667, 0.8333, 0.39], ["Si", 0.5, 1.0, 0.39], ["Si", 0.6667, 0.3333, 0.39], ["Si", 0.8333, 0.6667, 0.39], ["Si", 0.8333, 0.1667, 0.39], ["C", 0.1667, 0.6667, 0.3758], ["C", 0.3333, 0.0, 0.3758], ["C", 0.1667, 0.1667, 0.3758], ["C", 0.3333, 0.5, 0.3758], ["C", 0.5, 0.8333, 0.3758], ["C", 0.5, 0.3333, 0.3758], ["C", 0.6667, 0.6667, 0.3758], ["C", 0.8333, 0.0, 0.3758], ["C", 0.6667, 0.1667, 0.3758], ["C", 0.8333, 0.5, 0.3758], ["C", 0.0, 0.8333, 0.3758], ["C", 0.0, 0.3333, 0.3758], ["H", 0.1667, 0.6667, 0.3517], ["H", 0.3333, 0.0, 0.3517], ["H", 0.1667, 0.1667, 0.3517], ["H", 0.3333, 0.5, 0.3517], ["H", 0.5, 0.8333, 0.3517], ["H", 0.5, 0.3333, 0.3517], ["H", 0.6667, 0.6667, 0.3517], ["H", 0.8333, 0.0, 0.3517], ["H", 0.6667, 0.1667, 0.3517], ["H", 0.8333, 0.5, 0.3517], ["H", 0.0, 0.8333, 0.3517], ["H", 0.0, 0.3333, 0.3517], ["Si", 0.997, 0.4992, 0.0001], ["Si", 0.1688, 0.8384, 0.0004], ["Si", 0.0032, 0.0017, 0.9986], ["Si", 0.1686, 0.3396, 0.9988], ["Si", 0.3338, 0.6716, 0.9986], ["Si", 0.3331, 0.1693, 0.0006], ["Si", 0.4984, 0.5039, 0.0008], ["Si", 0.6693, 0.8356, 0.9974], ["Si", 0.5061, 0.0061, 0.9996], ["Si", 0.6647, 0.3328, 0.0002], ["Si", 0.8323, 0.6659, 0.9985], ["Si", 0.84, 0.1728, 0.0008], ["C", 0.1661, 0.6699, 0.0139], ["C", 0.337, 0.004, 0.0141], ["C", 0.1668, 0.169, 0.0137], ["C", 0.3338, 0.5051, 0.0145], ["C", 0.5035, 0.8375, 0.0129], ["C", 0.4983, 0.3354, 0.0143], ["C", 0.6675, 0.6694, 0.0136], ["C", 0.8358, 0.0008, 0.0132], ["C", 0.67, 0.1696, 0.0148], ["C", 0.8306, 0.5002, 0.0142], ["C", 0.9999, 0.8343, 0.0136], ["C", 0.0037, 0.3375, 0.015], ["Si", 0.1666, 0.6671, 0.0562], ["Si", 0.334, 0.0005, 0.0566], ["Si", 0.1663, 0.1671, 0.0562], ["Si", 0.3331, 0.5011, 0.0564], ["Si", 0.501, 0.834, 0.0558], ["Si", 0.5001, 0.3337, 0.0567], ["Si", 0.6669, 0.6676, 0.0561], ["Si", 0.8337, 0.9996, 0.0559], ["Si", 0.6674, 0.1675, 0.0567], ["Si", 0.8325, 0.4998, 0.0564], ["Si", 0.9996, 0.8333, 0.0562], ["Si", 0.0011, 0.3342, 0.0567], ["C", 0.1667, 0.5, 0.0707], ["C", 0.3333, 0.8333, 0.0707], ["C", 0.1667, 1.0, 0.0707], ["C", 0.3333, 0.3333, 0.0707], ["C", 0.5, 0.6667, 0.0707], ["C", 0.5, 0.1667, 0.0707], ["C", 0.6667, 0.5, 0.0707], ["C", 0.8333, 0.8333, 0.0707], ["C", 0.6667, 1.0, 0.0707], ["C", 0.8333, 0.3333, 0.0707], ["C", 0.0, 0.6667, 0.0707], ["C", 0.0, 0.1667, 0.0707], ["Si", 0.1667, 0.5, 0.1133], ["Si", 0.3333, 0.8333, 0.1133], ["Si", 0.1667, 1.0, 0.1133], ["Si", 0.3333, 0.3333, 0.1133], ["Si", 0.5, 0.6667, 0.1133], ["Si", 0.5, 0.1667, 0.1133], ["Si", 0.6667, 0.5, 0.1133], ["Si", 0.8333, 0.8333, 0.1133], ["Si", 0.6667, 1.0, 0.1133], ["Si", 0.8333, 0.3333, 0.1133], ["Si", 0.0, 0.6667, 0.1133], ["Si", 0.0, 0.1667, 0.1133], ["C", 0.1667, 0.6667, 0.1275], ["C", 0.3333, 0.0, 0.1275], ["C", 0.1667, 0.1667, 0.1275], ["C", 0.3333, 0.5, 0.1275], ["C", 0.5, 0.8333, 0.1275], ["C", 0.5, 0.3333, 0.1275], ["C", 0.6667, 0.6667, 0.1275], ["C", 0.8333, 0.0, 0.1275], ["C", 0.6667, 0.1667, 0.1275], ["C", 0.8333, 0.5, 0.1275], ["C", 0.0, 0.8333, 0.1275], ["C", 0.0, 0.3333, 0.1275], ["Si", 0.1667, 0.6667, 0.17], ["Si", 0.3333, 0.0, 0.17], ["Si", 0.1667, 0.1667, 0.17], ["Si", 0.3333, 0.5, 0.17], ["Si", 0.5, 0.8333, 0.17], ["Si", 0.5, 0.3333, 0.17], ["Si", 0.6667, 0.6667, 0.17], ["Si", 0.8333, 0.0, 0.17], ["Si", 0.6667, 0.1667, 0.17], ["Si", 0.8333, 0.5, 0.17], ["Si", 0.0, 0.8333, 0.17], ["Si", 0.0, 0.3333, 0.17], ["C", 1.0, 0.5, 0.184], ["C", 0.1667, 0.8333, 0.184], ["C", 0.0, 0.0, 0.184], ["C", 0.1667, 0.3333, 0.184], ["C", 0.3333, 0.6667, 0.184], ["C", 0.3333, 0.1667, 0.184], ["C", 0.5, 0.5, 0.184], ["C", 0.6667, 0.8333, 0.184], ["C", 0.5, 1.0, 0.184], ["C", 0.6667, 0.3333, 0.184], ["C", 0.8333, 0.6667, 0.184], ["C", 0.8333, 0.1667, 0.184], ["Si", 1.0, 0.5, 0.2266], ["Si", 0.1667, 0.8333, 0.2266], ["Si", 0.0, 0.0, 0.2266], ["Si", 0.1667, 0.3333, 0.2266], ["Si", 0.3333, 0.6667, 0.2266], ["Si", 0.3333, 0.1667, 0.2266], ["Si", 0.5, 0.5, 0.2266], ["Si", 0.6667, 0.8333, 0.2266], ["Si", 0.5, 1.0, 0.2266], ["Si", 0.6667, 0.3333, 0.2266], ["Si", 0.8333, 0.6667, 0.2266], ["Si", 0.8333, 0.1667, 0.2266], ["C", 0.1667, 0.6667, 0.2408], ["C", 0.3333, 0.0, 0.2408], ["C", 0.1667, 0.1667, 0.2408], ["C", 0.3333, 0.5, 0.2408], ["C", 0.5, 0.8333, 0.2408], ["C", 0.5, 0.3333, 0.2408], ["C", 0.6667, 0.6667, 0.2408], ["C", 0.8333, 0.0, 0.2408], ["C", 0.6667, 0.1667, 0.2408], ["C", 0.8333, 0.5, 0.2408], ["C", 0.0, 0.8333, 0.2408], ["C", 0.0, 0.3333, 0.2408], ["H", 0.1667, 0.6667, 0.2649], ["H", 0.3333, 0.0, 0.2649], ["H", 0.1667, 0.1667, 0.2649], ["H", 0.3333, 0.5, 0.2649], ["H", 0.5, 0.8333, 0.2649], ["H", 0.5, 0.3333, 0.2649], ["H", 0.6667, 0.6667, 0.2649], ["H", 0.8333, 0.0, 0.2649], ["H", 0.6667, 0.1667, 0.2649], ["H", 0.8333, 0.5, 0.2649], ["H", 0.0, 0.8333, 0.2649], ["H", 0.0, 0.3333, 0.2649], ["Ta", 0.5641, 0.3467, 0.8125], ["O", 0.1759, 0.8597, 0.9633], ["La", 0.6707, 0.6403, 0.9262], ["N", 0.1943, 0.175, 0.9112], ["O", 0.0256, 0.5102, 0.6534], ["O", 0.5734, 0.3835, 0.7685], ["La", 0.4936, 0.5514, 0.7384], ["O", 0.3619, 0.2203, 0.8091], ["O", 0.8451, 0.3423, 0.8532], ["N", 0.1138, 0.0281, 0.8491], ["O", 0.565, 0.529, 0.8258], ["O", 0.6029, 0.1895, 0.8063], ["O", 0.4506, 0.6696, 0.7812], ["O", 0.8506, 0.1798, 0.965], ["O", 0.7587, 0.8282, 0.8811], ["Ta", 0.6331, 0.9308, 0.6857], ["O", 0.2473, 0.4124, 0.767], ["O", 0.7185, 0.6853, 0.7728], ["O", 0.8198, 0.0407, 0.7016], ["O", 0.6622, 0.331, 0.652], ["Ta", 0.1873, 0.8207, 0.7453], ["O", 0.4922, 0.4996, 0.9641], ["O", 0.3201, 0.1764, 0.6527], ["O", 0.0227, 0.0006, 0.9614], ["O", 0.1266, 0.1702, 0.7031], ["Ta", 0.409, 0.9459, 0.8769], ["O", 0.5995, 0.7769, 0.708], ["La", 0.1446, 0.6489, 0.9327], ["O", 0.0903, 0.0625, 0.7862], ["N", 0.3163, 0.4833, 0.7005], ["La", 0.9283, 0.7678, 0.8576], ["N", 0.1892, 0.3532, 0.9612], ["O", 0.7285, 0.6031, 0.7135], ["O", 0.8105, 0.1078, 0.8212], ["O", 0.826, 0.6606, 0.9622], ["N", 0.3654, 0.0299, 0.9117], ["Ta", 0.919, 0.8683, 0.7807], ["O", 0.4929, 0.9758, 0.6536], ["Ta", 0.1699, 0.5221, 0.6853], ["O", 0.8043, 0.2668, 0.7655], ["N", 0.6089, 0.0053, 0.8763], ["O", 0.556, 0.8079, 0.8345], ["O", 0.9825, 0.0102, 0.6545], ["O", 0.2061, 0.3477, 0.8544], ["O", 0.3361, 0.1691, 0.9628], ["O", 0.3329, 0.9658, 0.8398], ["O", 0.8218, 0.1608, 0.6516], ["O", 0.7879, 0.4613, 0.8075], ["Ta", 0.7288, 0.3619, 0.8814], ["O", 0.0304, 0.3934, 0.7993], ["N", 0.4713, 0.3308, 0.7073], ["Ta", 0.7334, 0.9565, 0.8533], ["O", 0.3234, 0.6861, 0.6548], ["O", 0.0889, 0.4797, 0.8917], ["Ta", 0.3114, 0.3108, 0.6829], ["N", 0.21, 0.7076, 0.7082], ["Ta", 0.2608, 0.5353, 0.8742], ["Ta", 0.1623, 0.9951, 0.933], ["O", 0.5042, 0.9747, 0.7082], ["La", 0.0111, 0.2164, 0.7543], ["O", 0.6755, 0.8359, 0.9605], ["La", 0.7571, 0.0441, 0.9271], ["Ta", 0.2156, 0.0194, 0.8139], ["La", 0.5237, 0.1701, 0.7416], ["O", 0.7278, 0.3566, 0.712], ["Ta", 0.2278, 0.5454, 0.7914], ["O", 0.2774, 0.5987, 0.8313], ["N", 0.1542, 0.3362, 0.6538], ["Ta", 0.9855, 0.2033, 0.6786], ["O", 0.5243, 0.0351, 0.9629], ["O", 0.8045, 0.559, 0.8899], ["O", 0.8765, 0.9603, 0.7499], ["O", 0.9872, 0.496, 0.9642], ["O", 0.8098, 0.643, 0.6567], ["N", 0.698, 0.24, 0.9157], ["O", 0.3285, 0.6824, 0.9628], ["Ta", 0.1074, 0.1695, 0.8734], ["O", 0.2641, 0.9746, 0.7115], ["Ta", 0.816, 0.2814, 0.8096], ["Ta", 0.5238, 0.1885, 0.9366], ["O", 0.4957, 0.4713, 0.6549], ["Ta", 0.3294, 0.3693, 0.9348], ["Ta", 0.656, 0.4425, 0.6853], ["Ta", 0.3131, 0.8745, 0.683], ["O", 0.6667, 0.8434, 0.6514], ["O", 0.5218, 0.3566, 0.922], ["O", 0.0528, 0.849, 0.9065], ["O", 0.1764, 0.8485, 0.6529], ["O", 0.305, 0.9748, 0.772], ["O", 0.568, 0.31, 0.8571], ["La", 0.8903, 0.8424, 0.6988], ["O", 0.0499, 0.8187, 0.8072], ["N", 0.0125, 0.3522, 0.7058], ["N", 0.377, 0.5215, 0.9052], ["N", 0.9973, 0.7828, 0.7458], ["La", 0.8345, 0.5156, 0.7545], ["O", 0.3144, 0.7468, 0.8842], ["Ta", 0.6095, 0.7026, 0.808], ["N", 0.8114, 0.8528, 0.8191], ["O", 0.9101, 0.1103, 0.8793], ["O", 0.1659, 0.6567, 0.7692]]}, "structure_after_r2scan": {"lattice_angstrom": [[9.228, 5.328, 0.0], [-9.228, 5.328, 0.0], [0.0, 0.0, 44.446]], "sites_fractional": [["Si", 0.0019, 0.4996, 0.6173], ["Si", 0.1634, 0.8327, 0.6158], ["Si", 0.9951, 0.9993, 0.6176], ["Si", 0.1627, 0.3315, 0.6153], ["Si", 0.3311, 0.6686, 0.6173], ["Si", 0.3296, 0.1654, 0.616], ["Si", 0.498, 0.4931, 0.6178], ["Si", 0.665, 0.831, 0.6147], ["Si", 0.4976, 0.9947, 0.6162], ["Si", 0.6643, 0.329, 0.615], ["Si", 0.8272, 0.6581, 0.6193], ["Si", 0.8292, 0.164, 0.6147], ["C", 0.1656, 0.6673, 0.6022], ["C", 0.332, 0.9987, 0.6028], ["C", 0.1626, 0.1639, 0.6021], ["C", 0.3332, 0.5006, 0.6039], ["C", 0.4978, 0.8302, 0.602], ["C", 0.4978, 0.3301, 0.6017], ["C", 0.6639, 0.662, 0.6035], ["C", 0.8309, 0.9979, 0.6015], ["C", 0.6622, 0.1618, 0.602], ["C", 0.8334, 0.4978, 0.6031], ["C", 0.9942, 0.8298, 0.6044], ["C", 0.9968, 0.3319, 0.6017], ["Si", 0.1665, 0.6667, 0.56], ["Si", 0.3335, 1.0, 0.56], ["Si", 0.1655, 0.1659, 0.5599], ["Si", 0.3339, 0.5006, 0.5605], ["Si", 0.4991, 0.8325, 0.5597], ["Si", 0.4994, 0.3329, 0.5598], ["Si", 0.6662, 0.6651, 0.5605], ["Si", 0.8334, 0.9998, 0.5596], ["Si", 0.6655, 0.1654, 0.5596], ["Si", 0.8339, 0.5003, 0.5604], ["Si", 0.9982, 0.8323, 0.5608], ["Si", 0.9993, 0.3332, 0.5597], ["C", 0.1667, 0.5, 0.5459], ["C", 0.3333, 0.8333, 0.5459], ["C", 0.1667, 1.0, 0.5459], ["C", 0.3333, 0.3333, 0.5459], ["C", 0.5, 0.6667, 0.5459], ["C", 0.5, 0.1667, 0.5459], ["C", 0.6667, 0.5, 0.5459], ["C", 0.8333, 0.8333, 0.5459], ["C", 0.6667, 1.0, 0.5459], ["C", 0.8333, 0.3333, 0.5459], ["C", 0.0, 0.6667, 0.5459], ["C", 0.0, 0.1667, 0.5459], ["Si", 0.1667, 0.5, 0.5033], ["Si", 0.3333, 0.8333, 0.5033], ["Si", 0.1667, 1.0, 0.5033], ["Si", 0.3333, 0.3333, 0.5033], ["Si", 0.5, 0.6667, 0.5033], ["Si", 0.5, 0.1667, 0.5033], ["Si", 0.6667, 0.5, 0.5033], ["Si", 0.8333, 0.8333, 0.5033], ["Si", 0.6667, 1.0, 0.5033], ["Si", 0.8333, 0.3333, 0.5033], ["Si", 0.0, 0.6667, 0.5033], ["Si", 0.0, 0.1667, 0.5033], ["C", 0.1667, 0.6667, 0.4891], ["C", 0.3333, 0.0, 0.4891], ["C", 0.1667, 0.1667, 0.4891], ["C", 0.3333, 0.5, 0.4891], ["C", 0.5, 0.8333, 0.4891], ["C", 0.5, 0.3333, 0.4891], ["C", 0.6667, 0.6667, 0.4891], ["C", 0.8333, 0.0, 0.4891], ["C", 0.6667, 0.1667, 0.4891], ["C", 0.8333, 0.5, 0.4891], ["C", 0.0, 0.8333, 0.4891], ["C", 0.0, 0.3333, 0.4891], ["Si", 0.1667, 0.6667, 0.4466], ["Si", 0.3333, 0.0, 0.4466], ["Si", 0.1667, 0.1667, 0.4466], ["Si", 0.3333, 0.5, 0.4466], ["Si", 0.5, 0.8333, 0.4466], ["Si", 0.5, 0.3333, 0.4466], ["Si", 0.6667, 0.6667, 0.4466], ["Si", 0.8333, 0.0, 0.4466], ["Si", 0.6667, 0.1667, 0.4466], ["Si", 0.8333, 0.5, 0.4466], ["Si", 0.0, 0.8333, 0.4466], ["Si", 0.0, 0.3333, 0.4466], ["C", 1.0, 0.5, 0.4326], ["C", 0.1667, 0.8333, 0.4326], ["C", 0.0, 0.0, 0.4326], ["C", 0.1667, 0.3333, 0.4326], ["C", 0.3333, 0.6667, 0.4326], ["C", 0.3333, 0.1667, 0.4326], ["C", 0.5, 0.5, 0.4326], ["C", 0.6667, 0.8333, 0.4326], ["C", 0.5, 1.0, 0.4326], ["C", 0.6667, 0.3333, 0.4326], ["C", 0.8333, 0.6667, 0.4326], ["C", 0.8333, 0.1667, 0.4326], ["Si", 1.0, 0.5, 0.39], ["Si", 0.1667, 0.8333, 0.39], ["Si", 0.0, 0.0, 0.39], ["Si", 0.1667, 0.3333, 0.39], ["Si", 0.3333, 0.6667, 0.39], ["Si", 0.3333, 0.1667, 0.39], ["Si", 0.5, 0.5, 0.39], ["Si", 0.6667, 0.8333, 0.39], ["Si", 0.5, 1.0, 0.39], ["Si", 0.6667, 0.3333, 0.39], ["Si", 0.8333, 0.6667, 0.39], ["Si", 0.8333, 0.1667, 0.39], ["C", 0.1667, 0.6667, 0.3758], ["C", 0.3333, 0.0, 0.3758], ["C", 0.1667, 0.1667, 0.3758], ["C", 0.3333, 0.5, 0.3758], ["C", 0.5, 0.8333, 0.3758], ["C", 0.5, 0.3333, 0.3758], ["C", 0.6667, 0.6667, 0.3758], ["C", 0.8333, 0.0, 0.3758], ["C", 0.6667, 0.1667, 0.3758], ["C", 0.8333, 0.5, 0.3758], ["C", 0.0, 0.8333, 0.3758], ["C", 0.0, 0.3333, 0.3758], ["H", 0.1667, 0.6667, 0.3517], ["H", 0.3333, 0.0, 0.3517], ["H", 0.1667, 0.1667, 0.3517], ["H", 0.3333, 0.5, 0.3517], ["H", 0.5, 0.8333, 0.3517], ["H", 0.5, 0.3333, 0.3517], ["H", 0.6667, 0.6667, 0.3517], ["H", 0.8333, 0.0, 0.3517], ["H", 0.6667, 0.1667, 0.3517], ["H", 0.8333, 0.5, 0.3517], ["H", 0.0, 0.8333, 0.3517], ["H", 0.0, 0.3333, 0.3517], ["Si", 1.0, 0.4986, 0.0003], ["Si", 0.1682, 0.835, 0.0006], ["Si", 0.003, 1.0, 0.999], ["Si", 0.1699, 0.3378, 0.9987], ["Si", 0.335, 0.6709, 0.9989], ["Si", 0.3322, 0.1643, 0.0002], ["Si", 0.4993, 0.5038, 0.0002], ["Si", 0.6695, 0.8346, 0.9971], ["Si", 0.5035, 0.0052, 0.0003], ["Si", 0.6702, 0.3357, 0.0086], ["Si", 0.8319, 0.6664, 0.9987], ["Si", 0.841, 0.1713, 0.0004], ["C", 0.1671, 0.6683, 0.0141], ["C", 0.3355, 0.0014, 0.0144], ["C", 0.1681, 0.1677, 0.0135], ["C", 0.3351, 0.5039, 0.0142], ["C", 0.5044, 0.8379, 0.0127], ["C", 0.4998, 0.3337, 0.0136], ["C", 0.6671, 0.6683, 0.0134], ["C", 0.8361, 0.0002, 0.013], ["C", 0.6709, 0.1688, 0.0151], ["C", 0.835, 0.5028, 0.0149], ["C", 0.9999, 0.8329, 0.0136], ["C", 0.004, 0.3358, 0.0147], ["Si", 0.167, 0.6667, 0.0563], ["Si", 0.333, 0.9995, 0.0567], ["Si", 0.1662, 0.1663, 0.0561], ["Si", 0.3334, 0.5013, 0.0562], ["Si", 0.5008, 0.8337, 0.0557], ["Si", 0.4992, 0.3333, 0.0574], ["Si", 0.6665, 0.6679, 0.056], ["Si", 0.8342, 0.9995, 0.0558], ["Si", 0.6677, 0.1665, 0.0577], ["Si", 0.8343, 0.5011, 0.0576], ["Si", 0.9995, 0.8332, 0.0562], ["Si", 0.0017, 0.3338, 0.0565], ["C", 0.1667, 0.5, 0.0707], ["C", 0.3333, 0.8333, 0.0707], ["C", 0.1667, 1.0, 0.0707], ["C", 0.3333, 0.3333, 0.0707], ["C", 0.5, 0.6667, 0.0707], ["C", 0.5, 0.1667, 0.0707], ["C", 0.6667, 0.5, 0.0707], ["C", 0.8333, 0.8333, 0.0707], ["C", 0.6667, 1.0, 0.0707], ["C", 0.8333, 0.3333, 0.0707], ["C", 0.0, 0.6667, 0.0707], ["C", 0.0, 0.1667, 0.0707], ["Si", 0.1667, 0.5, 0.1133], ["Si", 0.3333, 0.8333, 0.1133], ["Si", 0.1667, 1.0, 0.1133], ["Si", 0.3333, 0.3333, 0.1133], ["Si", 0.5, 0.6667, 0.1133], ["Si", 0.5, 0.1667, 0.1133], ["Si", 0.6667, 0.5, 0.1133], ["Si", 0.8333, 0.8333, 0.1133], ["Si", 0.6667, 1.0, 0.1133], ["Si", 0.8333, 0.3333, 0.1133], ["Si", 0.0, 0.6667, 0.1133], ["Si", 0.0, 0.1667, 0.1133], ["C", 0.1667, 0.6667, 0.1275], ["C", 0.3333, 0.0, 0.1275], ["C", 0.1667, 0.1667, 0.1275], ["C", 0.3333, 0.5, 0.1275], ["C", 0.5, 0.8333, 0.1275], ["C", 0.5, 0.3333, 0.1275], ["C", 0.6667, 0.6667, 0.1275], ["C", 0.8333, 0.0, 0.1275], ["C", 0.6667, 0.1667, 0.1275], ["C", 0.8333, 0.5, 0.1275], ["C", 0.0, 0.8333, 0.1275], ["C", 0.0, 0.3333, 0.1275], ["Si", 0.1667, 0.6667, 0.17], ["Si", 0.3333, 0.0, 0.17], ["Si", 0.1667, 0.1667, 0.17], ["Si", 0.3333, 0.5, 0.17], ["Si", 0.5, 0.8333, 0.17], ["Si", 0.5, 0.3333, 0.17], ["Si", 0.6667, 0.6667, 0.17], ["Si", 0.8333, 0.0, 0.17], ["Si", 0.6667, 0.1667, 0.17], ["Si", 0.8333, 0.5, 0.17], ["Si", 0.0, 0.8333, 0.17], ["Si", 0.0, 0.3333, 0.17], ["C", 1.0, 0.5, 0.184], ["C", 0.1667, 0.8333, 0.184], ["C", 0.0, 0.0, 0.184], ["C", 0.1667, 0.3333, 0.184], ["C", 0.3333, 0.6667, 0.184], ["C", 0.3333, 0.1667, 0.184], ["C", 0.5, 0.5, 0.184], ["C", 0.6667, 0.8333, 0.184], ["C", 0.5, 1.0, 0.184], ["C", 0.6667, 0.3333, 0.184], ["C", 0.8333, 0.6667, 0.184], ["C", 0.8333, 0.1667, 0.184], ["Si", 1.0, 0.5, 0.2266], ["Si", 0.1667, 0.8333, 0.2266], ["Si", 0.0, 0.0, 0.2266], ["Si", 0.1667, 0.3333, 0.2266], ["Si", 0.3333, 0.6667, 0.2266], ["Si", 0.3333, 0.1667, 0.2266], ["Si", 0.5, 0.5, 0.2266], ["Si", 0.6667, 0.8333, 0.2266], ["Si", 0.5, 1.0, 0.2266], ["Si", 0.6667, 0.3333, 0.2266], ["Si", 0.8333, 0.6667, 0.2266], ["Si", 0.8333, 0.1667, 0.2266], ["C", 0.1667, 0.6667, 0.2408], ["C", 0.3333, 0.0, 0.2408], ["C", 0.1667, 0.1667, 0.2408], ["C", 0.3333, 0.5, 0.2408], ["C", 0.5, 0.8333, 0.2408], ["C", 0.5, 0.3333, 0.2408], ["C", 0.6667, 0.6667, 0.2408], ["C", 0.8333, 0.0, 0.2408], ["C", 0.6667, 0.1667, 0.2408], ["C", 0.8333, 0.5, 0.2408], ["C", 0.0, 0.8333, 0.2408], ["C", 0.0, 0.3333, 0.2408], ["H", 0.1667, 0.6667, 0.2649], ["H", 0.3333, 0.0, 0.2649], ["H", 0.1667, 0.1667, 0.2649], ["H", 0.3333, 0.5, 0.2649], ["H", 0.5, 0.8333, 0.2649], ["H", 0.5, 0.3333, 0.2649], ["H", 0.6667, 0.6667, 0.2649], ["H", 0.8333, 0.0, 0.2649], ["H", 0.6667, 0.1667, 0.2649], ["H", 0.8333, 0.5, 0.2649], ["H", 0.0, 0.8333, 0.2649], ["H", 0.0, 0.3333, 0.2649], ["Ta", 0.57, 0.3241, 0.8113], ["O", 0.1756, 0.852, 0.9634], ["La", 0.6738, 0.626, 0.9248], ["N", 0.193, 0.1624, 0.9118], ["O", 0.0268, 0.5077, 0.6535], ["O", 0.5754, 0.3665, 0.7682], ["La", 0.4985, 0.5425, 0.738], ["O", 0.3667, 0.2021, 0.8091], ["O", 0.8524, 0.3214, 0.8528], ["N", 0.1277, 0.0104, 0.85], ["O", 0.5814, 0.5083, 0.827], ["O", 0.6088, 0.1691, 0.8048], ["O", 0.4548, 0.6471, 0.7829], ["O", 0.8421, 0.176, 0.9647], ["O", 0.7657, 0.8092, 0.8824], ["Ta", 0.6372, 0.9206, 0.6866], ["O", 0.2533, 0.3947, 0.7661], ["O", 0.7247, 0.667, 0.7732], ["O", 0.8238, 0.0333, 0.7023], ["O", 0.6623, 0.3243, 0.6514], ["Ta", 0.1905, 0.801, 0.745], ["O", 0.4927, 0.4908, 0.9635], ["O", 0.3201, 0.1708, 0.6524], ["O", 0.0182, 0.9945, 0.9616], ["O", 0.1318, 0.1663, 0.703], ["Ta", 0.4103, 0.9242, 0.8749], ["O", 0.6085, 0.7676, 0.7088], ["La", 0.1485, 0.6371, 0.9322], ["O", 0.0918, 0.0436, 0.7872], ["N", 0.3204, 0.4793, 0.7003], ["La", 0.9337, 0.7499, 0.8571], ["N", 0.1899, 0.3476, 0.9609], ["O", 0.7345, 0.5928, 0.7132], ["O", 0.8047, 0.0823, 0.8215], ["O", 0.8228, 0.6535, 0.9627], ["N", 0.3555, 0.006, 0.909], ["Ta", 0.9241, 0.8489, 0.7803], ["O", 0.4925, 0.9736, 0.6538], ["Ta", 0.1697, 0.5126, 0.6849], ["O", 0.8197, 0.2515, 0.7649], ["N", 0.6082, 0.9757, 0.8771], ["O", 0.558, 0.772, 0.8373], ["O", 0.9833, 0.0066, 0.6544], ["O", 0.2103, 0.3307, 0.8538], ["O", 0.3361, 0.1608, 0.9625], ["O", 0.3444, 0.9451, 0.8369], ["O", 0.825, 0.1593, 0.6517], ["O", 0.7949, 0.4383, 0.8065], ["Ta", 0.7357, 0.3441, 0.8801], ["O", 0.038, 0.3672, 0.7998], ["N", 0.4712, 0.3238, 0.7065], ["Ta", 0.7348, 0.9314, 0.8532], ["O", 0.3248, 0.6847, 0.6548], ["O", 0.0902, 0.4571, 0.8929], ["Ta", 0.3132, 0.3082, 0.6821], ["N", 0.2104, 0.6956, 0.7077], ["Ta", 0.2596, 0.5159, 0.8738], ["Ta", 0.1526, 0.981, 0.9336], ["O", 0.5024, 0.9571, 0.7086], ["La", 0.0198, 0.1997, 0.7535], ["O", 0.6776, 0.8336, 0.9602], ["La", 0.7699, 0.0363, 0.9263], ["Ta", 0.2219, 0.0011, 0.8134], ["La", 0.5079, 0.1536, 0.7387], ["O", 0.7226, 0.3406, 0.7107], ["Ta", 0.2309, 0.5248, 0.7913], ["O", 0.2744, 0.5817, 0.8313], ["N", 0.155, 0.3322, 0.6539], ["Ta", 0.9855, 0.1947, 0.6783], ["O", 0.5207, 0.0422, 0.9641], ["O", 0.809, 0.5407, 0.8895], ["O", 0.8863, 0.9406, 0.7487], ["O", 0.9857, 0.4967, 0.9646], ["O", 0.8103, 0.6382, 0.6564], ["N", 0.6875, 0.2176, 0.9145], ["O", 0.3307, 0.6809, 0.9629], ["Ta", 0.1126, 0.1517, 0.8725], ["O", 0.265, 0.961, 0.7115], ["Ta", 0.8224, 0.2602, 0.8085], ["Ta", 0.5061, 0.1615, 0.9324], ["O", 0.4968, 0.4672, 0.6548], ["Ta", 0.3276, 0.3578, 0.9345], ["Ta", 0.6569, 0.4348, 0.6845], ["Ta", 0.3132, 0.8635, 0.6817], ["O", 0.6672, 0.8385, 0.6516], ["O", 0.5159, 0.3401, 0.922], ["O", 0.0422, 0.8335, 0.908], ["O", 0.1721, 0.8428, 0.6532], ["O", 0.3082, 0.959, 0.7713], ["O", 0.5742, 0.2866, 0.8563], ["La", 0.8998, 0.8323, 0.6981], ["O", 0.0533, 0.7999, 0.8075], ["N", 0.0137, 0.3454, 0.7052], ["N", 0.3807, 0.511, 0.9051], ["N", 0.0003, 0.7622, 0.746], ["La", 0.835, 0.4934, 0.7533], ["O", 0.3058, 0.7271, 0.8833], ["Ta", 0.6147, 0.677, 0.8087], ["N", 0.8158, 0.8336, 0.8195], ["O", 0.915, 0.0881, 0.8782], ["O", 0.1719, 0.6381, 0.7691]]}, "definitions": "The barrier for holes is the channel's valence edge less the insulator's, and that for electrons is the insulator's conduction edge less the channel's. By our own rule, the glass's valence edge passes over one filled level for every 20 anions, which in oxides usually puts it 0.2 to 0.7 eV under the highest, and with nitrogen can put it further. Its conduction edge passes over up to as many empty levels that are spread over fewer than ten atoms.", "run_times": ["r²SCAN and HSE06 on the channel's crystal (8 atoms): 8 s on 16 vCPUs (Intel Xeon).", "melt, quench and vibrations of the glass with PET-MAD, 6 runs (99 atoms): 1,516 to 1,708 s each on 4 vCPUs (AMD EPYC).", "r²SCAN relaxation of the glass in the DFT code, 6 runs (99 atoms): 224 to 492 s each on 16 vCPUs (AMD EPYC, Intel Xeon).", "levels of the glass in the DFT code, once with HSE06 and twice with dielectric-dependent PBE0, 6 runs (99 atoms): 242 to 679 s each on 16 vCPUs (AMD EPYC, Intel Xeon).", "melt and quench of the insulator on the channel with PET-MAD, 10 runs (269 atoms): 747 to 1,552 s each on 16 vCPUs (AMD EPYC, Intel Xeon).", "r²SCAN relaxation of the stack in the DFT code, 10 runs (365 atoms): 240 to 671 s each on 16 vCPUs (AMD EPYC, Intel Xeon)."]}